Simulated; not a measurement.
{"formula": "Y3Zn2In2", "space_group": "C2/m", "property": "orbital make-up of the electronic states", "method": {"name": "r²SCAN, with Löwdin's projections of the states", "program": "our DFT code", "known_error": "In our tests on 61 crystals, our DFT code and VASP agreed within 0.05 eV on a centre and 1 point on a share nine times in ten, but another choice of orbitals often changes a share by 10 to 60% of itself, and typically moves a centre by 0.1 eV, or by 0.3 for an early metal's d and 0.7 for a metal's p."}, "notes": ["Our DFT code projects the states on free atoms' orbitals, made orthogonal by Löwdin's method, and our own script averages over energy, so counts and shares are approximate.", "A shell's centre is the mean energy of the middle 80% of its filled states, over all its element's atoms, and its marks are the means around their 10% and 90% points. Its count includes its share of the bonds, so a formally empty shell has one too.", "In our tests against measurement (in arXiv:1505.05245 and arXiv:2007.11150), r²SCAN put the d states of Zn and Cd 1.6 to 3.2 eV too high.", "Energies are from the Fermi level, and states are counted down to −17 eV. A shell may have gaps between its marks, so its centre is a mean and needn't be a level. Weight in a distant band can pull a mark far out, and the centre too.", "Densities of states are of both spins, and are converged to about 5%, except beside narrow peaks and in dips. Those at the Fermi level are averaged over about 0.1 eV, so beside a steep edge they take in its tail.", "The rest of the states lies in shells that aren't named, such as most elements' outer s, or in no orbital, as between the atoms. Most metals' empty p shells aren't projected on, so their neighbours' counts and shares take in part of that weight.", "The d shell of Y is wide enough to take in part of the neighbours' states, so its weight in the filled states and at the Fermi level can be too high.", "These states are calculated without spin–orbit coupling, which would split In 5p."], "structure": {"cell": {"a": 11.042, "b": 4.434, "c": 7.447, "beta": 108.23}, "sites": [["Y", "2a", 0, 0, 0], ["Y", "4i", 0.1674, 0, 0.639], ["Zn", "4i", 0.3104, 0, 0.0458], ["In", "4i", 0.4557, 0, 0.6799]], "relaxed_in": "r²SCAN", "starting_structure": "a calculated one from the Alexandria database"}, "values": {"filled_shells": {"Y 4d": {"electrons_per_atom": 2.1, "centre_eV": -1.66, "lower_mark_eV": -5.4, "upper_mark_eV": -0.2}, "Zn 3d": {"electrons_per_atom": 9.9, "centre_eV": -7.28, "lower_mark_eV": -7.6, "upper_mark_eV": -6.9}, "In 5s": {"electrons_per_atom": 1.2, "centre_eV": -5.63, "lower_mark_eV": -7.4, "upper_mark_eV": -2.8}, "In 5p": {"electrons_per_atom": 2.7, "centre_eV": -1.74, "lower_mark_eV": -4.8, "upper_mark_eV": -0.4}}, "states_at_the_fermi_level_per_eV_per_atom": 0.61, "mean_states_per_eV_per_atom_in_ranges_from_the_fermi_level": {"−1.5 to 0 eV": 0.74, "−0.3 to 0 eV": 0.78, "0 to 0.3 eV": 0.53, "0 to 1.5 eV": 0.6}, "shares_at_the_fermi_level_percent": {"Y 4d": 68, "In 5p": 18, "In 5s": 1, "Zn 3d": 1, "the rest": 12}, "states_at_the_fermi_level_per_eV_per_atom_of_its_element": {"Y 4d": 0.97, "Zn 3d": 0.013, "In 5s": 0.025, "In 5p": 0.39}}, "ground_state": {"method": "r²SCAN", "program": "our DFT code", "energy_above_hull_meV_per_atom": 54, "magnetic_order": "none"}, "notes_on_the_results": {"notes": ["Within 1.5 eV of the Fermi level the density of states, per eV and atom and averaged over about 0.1 eV, is highest (0.89) at +0.70 eV. It stays above half of that from −1.68 to +1.18 eV, which reaches beyond those 1.5 eV. Within 1.5 eV of the Fermi level it is lowest (0.40) at +1.35 eV."]}, "run_times": {"this_property": ["Our DFT code, r²SCAN single point with density of states (7 atoms, 405 k-points, 2,560-point k-mesh for the density of states): 35 s on 16 vCPUs (AMD EPYC)."]}}